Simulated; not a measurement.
{"formula": "LiPtF6", "space_group": "P-31c", "property": "band gap", "method": {"name": "HSE06, without phonons or spin–orbit coupling", "program": "dft", "known_error": "In our one test on a magnet of a 4d or 5d metal HSE06's gap was about 2 eV wider than the measured one, and in 44 magnetic insulators of 3d metals it missed by 0.7 eV on average."}, "notes": ["The least direct gap is taken within one spin.", "HSE06 with spin–orbit coupling isn't set up here for magnets.", "Spin–orbit coupling, which is left out, may change this gap.", "The remaining notes are on the crystal's structure and ground state.", "The ground state's two gaps alone don't show whether spin–orbit coupling has inverted the bands.", "Without a U, r²SCAN can turn an insulating oxide or halide with moments into a metal.", "The magnetic orders were compared without spin–orbit coupling, which is strong on Pt, and can change which is lowest.", "r²SCAN can give a metal moments that are too large, or that the real one lacks, and can choose the wrong order."], "caution": "The crystal's structure or ground state is in some doubt; see the notes after the results.", "values": {"band_gap_eV": 1.11, "gap_type": "indirect", "valence_top_at": "M", "conduction_bottom_at": "Γ", "least_direct_gap_eV": 1.23, "least_direct_gap_at": "M", "band_gap_with_spin_orbit_eV": null, "sizes_of_the_largest_moments_within_atomic_spheres_μB": {"Pt": 0.44}}, "structure": {"cell": {"a": 4.895, "c": 9.162}, "sites": [["Li", "2c", "1/3", "2/3", 0.25], ["Pt", "2b", 0, 0, 0], ["F", "12i", 0.0137, 0.3213, 0.121]], "relaxed_in": "r²SCAN", "starting_structure": "a calculated one from the Alexandria database"}, "ground_state": {"method": "r²SCAN", "program": "dft", "energy_above_hull_meV_per_atom": 0, "band_gap_eV": 0.0, "band_gap_with_spin_orbit_eV": 0.13, "magnetic_order": "ferromagnetic"}, "notes_on_the_results": {"notes": ["Both edges belong to the minority spin.", "The structure was relaxed as a metal's, since r²SCAN leaves it no gap.", "The remaining notes are on the crystal's structure and ground state.", "The Pt ions lie on a symmetry axis and, by a rough count from the net moment, may have their d level partly filled. Uniform strains that split it led to no clearly lower state, but no run started from a Jahn–Teller distortion that alternates from ion to ion. So r²SCAN could have missed a gap that needs such a distortion, or an order of the orbitals or charges.", "Spin–orbit coupling takes the ground state's largest spin moment from 0.36 to 0.16 μB."]}, "run_times": {"this_property": ["HSE06 single point with band energies, 2 runs (16 atoms, 75 k-points, spin-polarised): 78 s (bands at 6 k-points) and 95 s (bands at 9 k-points) on 16 vCPUs (Intel Xeon)."]}}